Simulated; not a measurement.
{"film": "amorphous In–Ga–Zn oxide (In:Ga:Zn = 1:1:2)", "defect": "one H in an oxygen vacancy", "method": "Plane-wave PAW DFT in VASP 6.6.1, with the potentials In_d, Ga_d_GW, Zn, O and H, at 450 eV, in a periodic amorphous cell of about 72 metal atoms, made self-consistent at the one k-point (¼, ¼, ¼). Each run begins with a rough one in PBEsol, which in a charged cell gives a BRMIX warning, as it starts from neutral atoms. Every run is a single point at a structure that r²SCAN relaxed in our DFT code, in a cell that a learned potential had quenched. A defect's structure is a minimum from a search about one site. It needn't be the lowest there, nor its charge the stable one. The cell has one defect for about 100 O, and a uniform background cancels any charge. Its O are matched to the perfect film's by the least movement, which also names any vacant site, and a distance from the defect is from the nearest of that site and its H. r²SCAN and LAK are meta-GGAs, and HSE06 is a screened hybrid. A shift is a core electron's binding energy, as XPS sees it, less its element's mean in the perfect cell. An initial-state shift has no hole, and is that of the depth of r²SCAN's 1s level, for the metals too. A shift with the hole comes from the cost in total energy of taking an electron from one atom's O 1s, In 3d, Ga 2p or Zn 2p shell and out of the cell, while the valence electrons relax, without spin, and the atoms and the other core electrons are held. That cost less the 1s level's depth is set against its mean over eight O, or two atoms of that metal, drawn at random from the perfect cell, and the difference is added to the initial-state shift. A defect's cell is aligned with the perfect one on the levels of the half of the atoms that lie furthest from the defect. The atoms described are any hydroxyl's O, the nearest metal to any H on metal and, where electrons are trapped, the nearby metal or pair of metals whose spheres gain most s electrons in r²SCAN. Beside an H, those must also match the metals that hold the electrons in our DFT code. If that leaves no O or no metal, the most changed one is added, which is that within 4 Å whose 1s level the defect moves most, up or down. In, Ga and Zn count as bonded to O within 2.65, 2.35 and 2.5 Å, and to H within 2.45, 2.2 and 2.25, and H to O within 1.3.", "film's_making": "The film is modelled by 8 cubic, periodic and stoichiometric cells of 162 atoms, with no surface and no hydrogen of their own. A learned potential cooled each from a melt, at 30 K/ps from 1,900 to 700 K, at no pressure. Most compositions were cooled more slowly, but those like this one then tend to crystallise. r²SCAN relaxed the cells to zero pressure, though a cube keeps a shear stress of about 1 GPa, and aged them: it put a vacancy (neutral, and +2) or a proton at each O, or a hydride beside each metal atom, relaxed, undid that and relaxed again, and kept any form that was over 0.04 eV lower with no O–O or metal–metal bond. A wider search can still find lower ones. A sputtered or ALD film isn't made so, and its structure may differ.", "known_errors": "An initial-state shift can have the wrong sign beside a defect: in our first 450 or so defects, r²SCAN's hole added 0.4 to 1.0 eV at a hydroxyl, and took 0.3 to 1.0 eV from a metal with trapped electrons, 0.2 ± 0.1 from a hydride's metal and 0.1 ± 0.2 from an O beside a vacancy. Beside a charged defect that was alone, with no free carriers, the shifts would be roughly 0.2 eV higher for each positive charge and lower for each negative one, which can be 100% of them, and that isn't added. The few drawn atoms leave the zero of the shifts with a hole unsure by about 0.04 eV, or 8% of a shift of 0.5 eV. In five defects' cells, a cutoff of 600 eV or four k-points moved r²SCAN's shifts by at most 0.01 eV, or 2% of their mean size. Between gases, such shifts were within about 5% of those of PySCF with all electrons, though each metal had only two or three gases. No larger cell was tried, and no second code has repeated a film.", "lab_check": "Against hydroxyls' measured O 1s shifts in eight crystalline hydroxides and oxyhydroxides, r²SCAN's were 14% (0.16 eV) off on average, mostly too small, which passes our bar of 25%. LAK's and HSE06's were 12% off. In amorphous InGaZnO₄, ZnGa₂O₄ and ZnAl₂O₄, seven separations of O 1s from a metal's line, less the same in that metal's own oxide, were 92% (0.23 eV) off in r²SCAN, which misses that bar, though the sources themselves scatter by 0.1 to 0.3 eV. The shifts of metal–metal bonds in GaSe and InSe had the right sign and were 33% too small, but are too few for a test. No shift at a vacancy or a hydride was checked.", "series": "XPS shifts: single H atoms in oxygen vacancies in amorphous In–Ga–Zn oxide (In:Ga:Zn = 1:1:2)", "cell": {"name": "cell 2, site 115", "atoms_with_no_defect": "In18 Ga18 Zn36 O90", "side_Å": 12.79, "film's_density_g/cm³": 5.67}, "charge": "+1", "hydrogen_is": "H on metal", "metals_about_the_vacant_site_in_the_perfect_film": "InGaZn2", "atoms_within_4_Å_of_the_defect_or_described_below,_by_their_numbers_in_this_cell,_xyz_in_Å": "the vacant site: 0.06 -0.36 -0.19; H 161: 0.00 0.00 0.00; Zn 44: 1.28 0.62 0.87; Zn 42: -0.86 1.01 -1.09; In 12: -0.60 -1.65 1.57; O 139: -1.46 -0.44 -2.25; O 111: 0.67 -0.15 2.63; O 88: 0.27 -3.13 0.54; Ga 18: 0.08 -1.20 -2.99; O 119: 1.65 -0.36 -2.69; O 121: -2.08 -0.33 2.26; O 78: -2.67 1.56 -0.47; O 112: 1.98 2.42 0.45; O 90: 0.10 2.24 -2.24; O 142: -0.74 2.43 1.89; O 123: 3.08 -0.16 1.19; O 124: 2.55 -2.47 -0.87; O 117: 0.18 -2.95 -2.56; Ga 30: 3.17 -1.93 0.73; In 0: -0.99 0.98 3.46; Ga 31: 1.20 -3.82 -1.00; Ga 22: 0.66 3.48 1.26; O 120: -2.56 -2.84 1.41", "about_this_form": ["A wider search in r²SCAN has since found a lower form at this site and charge."], "atoms": [{"line": "O 1s of atom 88", "is": "the most changed O within 4 Å", "neighbours_(and_how_many_O_each_metal_has)": "Ga at 1.92 Å (6 O), In at 2.01 Å (5 O), In at 2.28 Å (6 O)", "from_the_defect_Å": 2.87, "in_the_perfect_film": "Ga at 1.92 Å (6 O), In at 2.04 Å (6 O), In at 2.17 Å (6 O)", "moved_from_there_Å": 0.21, "initial-state_shift_in_r²SCAN_eV": -0.77, "of_which_the_change_from_the_perfect_film_eV": 0.3, "shift_with_the_hole_eV": {"r²SCAN": -0.93, "LAK": -0.94, "HSE06": -0.96}}, {"line": "Zn 2p of atom 44", "is": "the nearest metal to an H on metal", "neighbours": "O at 1.98, 1.99 and 2.01 Å; H at 1.67 Å; nearest metal Zn at 2.73 Å", "from_the_defect_Å": 1.67, "in_the_perfect_film": "O at 1.94, 1.97, 2.00 and 2.03 Å; nearest metal Zn at 2.69 Å", "moved_from_there_Å": 0.11, "initial-state_shift_in_r²SCAN_eV": 0.71, "of_which_the_change_from_the_perfect_film_eV": 0.64, "shift_with_the_hole_eV": {"r²SCAN": 0.42, "LAK": 0.42, "HSE06": 0.43}}], "other_atoms_within_4_Å": {"columns": "the atom (and its neighbours), its distance from the defect in Å, its initial-state shift in r²SCAN, and the change in that from the perfect film, in eV", "rows": ["Zn 42 (3 O and 1 H, was 4 O) 1.72 0.49 0.54", "In 12 (5 O and 1 H, was 6 O) 2.28 0.22 0.45", "O 139 (InGaZn2) 2.57 0.01 0.27", "O 111 (In2Zn2) 2.71 0.02 0.20", "Ga 18 (4 O) 2.93 -0.02 0.41", "O 119 (InGaZn) 2.97 -0.47 0.26", "O 121 (In3) 3.09 -0.08 0.19", "O 78 (InZn3) 3.13 0.38 0.00", "O 112 (InGaZn2) 3.16 -0.01 -0.11", "O 90 (In2Zn) 3.17 -0.14 0.26", "O 142 (In2Ga) 3.17 0.11 0.00", "O 123 (GaZn2) 3.30 0.06 -0.12", "O 124 (Ga2Zn) 3.34 -0.59 -0.10", "O 117 (InGa2) 3.52 -0.19 0.22", "Ga 30 (4 O) 3.60 -0.17 -0.07", "In 0 (6 O) 3.73 0.18 0.20", "Ga 31 (6 O) 3.73 -0.58 0.17", "Ga 22 (4 O) 3.76 -0.13 -0.05", "O 120 (In2GaZn) 3.94 0.26 0.07"]}, "initial-state_shifts_in_r²SCAN_of_the_cell's_89_O": {"mean_change_from_the_perfect_film_of_the_13_within_4_Å_eV": 0.11, "greatest_eV": {"here": 0.89, "at_the_same_sites_in_the_perfect_film": 0.83}, "number_over_+0.8_eV": {"here": 1, "at_the_same_sites_in_the_perfect_film": 2}}, "rough_addition_to_the_shifts_beside_the_defect_if_it_were_alone,_with_no_background_or_free_carriers,_as_a_point_charge_in_the_film's_calculated_static_permittivity_eV": 0.23, "mean_seconds_for_one_hole_on_16_vCPUs,_with_the_last_two_starting_from_r²SCAN's_orbitals": {"the start in PBEsol": 290, "r²SCAN": 474, "LAK": 537, "HSE06": 2916}, "run_times": ["r²SCAN ground state, with core levels and field gradients, in VASP, 2 runs (162 atoms): 608 to 914 s each on 16 vCPUs (AMD EPYC).", "single points with a core hole in r²SCAN, then LAK, then HSE06, in VASP, 2 runs (162 atoms): 3,904 to 4,532 s each on 16 vCPUs (AMD EPYC).", "LAK ground state, with core levels and field gradients, in VASP (162 atoms): 794 s on 16 vCPUs (Intel Xeon).", "HSE06 ground state, with core levels and field gradients, in VASP (162 atoms): 2,101 s on 16 vCPUs (AMD EPYC)."]}